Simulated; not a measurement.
{"formula": "ZrMn6Si6", "space_group": "P6/mmm", "property": "electric field gradients and quadrupole couplings", "method": {"name": "r²SCAN", "program": "dft", "known_error": "In our tests on 74 crystals, none a known magnet or with a U, 83 quadrupole couplings lay typically 10% from the measured ones, but small ones can be far off, and in four salts with nearly degenerate d orbitals Fe's Mössbauer splittings were mostly 1.6 to 3 times too large."}, "notes": ["The gradients are for atoms at rest. Vzz is the tensor's principal value of largest size. A coupling is the size of eQVzz/h, for the isotope's tabulated quadrupole moment Q (Stone, IAEA, INDC(NDS)-0833, 2021). A site's number counts its element's sites in the structure's order.", "The gradients are those of the magnetic state, whose order, uneven filling of the orbitals or slight distortion can give a site a gradient or an asymmetry that the structure's symmetry forbids. Where it makes a site's atoms differ, the largest is given. An NQR line leaves out the hyperfine field of that order, which would split it.", "The remaining notes are on the crystal's structure and ground state.", "r²SCAN can give a metal moments that are too large, or that the real one lacks, and can choose the wrong order."], "caution": "Some of these results are doubtful; see the notes after them.", "values": {"sites": {"Zr": {"Vzz_1e21_V_per_m2": -0.74, "asymmetry": 0.0, "isotope": "91Zr", "quadrupole_coupling_size_MHz": 3.13, "highest_NQR_line_MHz": 0.939}, "Mn": {"Vzz_1e21_V_per_m2": -6.0, "asymmetry": 0.37, "Vzz_axis": "at right angles to c", "isotope": "55Mn", "quadrupole_coupling_size_MHz": 47.8, "highest_NQR_line_MHz": 14.0}, "Si1": {"Vzz_1e21_V_per_m2": -4.8, "asymmetry": 0.0}, "Si2": {"Vzz_1e21_V_per_m2": -7.35, "asymmetry": 0.0}, "Si3": {"Vzz_1e21_V_per_m2": -2.63, "asymmetry": 0.0}}}, "structure": {"cell": {"a": 4.973, "c": 7.876}, "sites": [["Zr", "1a", 0, 0, 0], ["Mn", "6i", 0.5, 0, 0.2499], ["Si", "2c", "1/3", "2/3", 0], ["Si", "2d", "1/3", "2/3", 0.5], ["Si", "2e", 0, 0, 0.3458]], "relaxed_in": "r²SCAN", "starting_structure": "a calculated one, made by putting other elements into a structure from the Materials Project or the Crystallography Open Database and relaxing it with the learned potential PET-OMat"}, "ground_state": {"method": "r²SCAN", "program": "dft", "energy_above_hull_meV_per_atom": 3, "magnetic_order": "antiferromagnetic"}, "notes_on_the_results": {"notes": ["By Löwdin's projections, Mn's d orbitals hold 5.95 electrons, and dxy + dx²−y² − (dxz + dyz)/2 − dz² is −0.08, with z along the axis of Vzz. These counts move charge from anions to cations, so they compare only between sites with like neighbours, and to about 0.03 electron. A positive imbalance makes Vzz more positive, but uneven p orbitals, which aren't counted, often outweigh it.", "At Zr, Si1, Si2 and Si3, a coarser mesh of k-points may change the gradient by up to a quarter, or by 0.04 × 10²¹ V/m² where it is small."]}, "run_times": {"this_property": ["r²SCAN single point with electric field gradients, 2 runs (26 atoms, spin-polarised): 19 s (243 k-points) and 32 s (484 k-points) on 16 vCPUs (AMD EPYC).", "r²SCAN single point (26 atoms, 400 k-points, spin-polarised): 38 s on 16 vCPUs (AMD EPYC).", "Together these used 24 vCPU-minutes."]}}